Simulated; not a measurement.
{"formula": "Ti4GeSbN2", "space_group": "P-6m2", "property": "orbital make-up of the electronic states", "method": {"name": "r²SCAN, with Löwdin's projections of the states", "program": "our DFT code", "known_error": "In our tests on 61 crystals, our DFT code and VASP agreed within 0.05 eV on a centre and 1 point on a share nine times in ten, but another choice of orbitals often changes a share by 10 to 60% of itself, and typically moves a centre by 0.1 eV, or by 0.3 for an early metal's d and 0.7 for a metal's p."}, "notes": ["Our DFT code projects the states on free atoms' orbitals, made orthogonal by Löwdin's method, and our own script averages over energy, so counts and shares are approximate.", "A shell's centre is the mean energy of the middle 80% of its filled states, over all its element's atoms, and its marks are the means around their 10% and 90% points. Its count includes its share of the bonds, so a formally empty shell has one too.", "What a shell has below the lowest energy that is counted, as in the 2s bands of N, O and F, is left out, so its count can be short.", "Energies are from the Fermi level, and states are counted down to −12 eV, or −17 for Ge 4s and Sb 5s. A shell may have gaps between its marks, so its centre is a mean and needn't be a level. Weight in a distant band can pull a mark far out, and the centre too.", "Densities of states are of both spins, and are converged to about 5%, except beside narrow peaks and in dips. Those at the Fermi level are averaged over about 0.1 eV, so beside a steep edge they take in its tail.", "The rest of the states lies in shells that aren't named, such as most elements' outer s, or in no orbital, as between the atoms. Most metals' empty p shells aren't projected on, so their neighbours' counts and shares take in part of that weight.", "These states are calculated without spin–orbit coupling, which would split Sb 5p."], "values": {"filled_shells": {"Ti 3d": {"electrons_per_atom": 2.8, "centre_eV": -2.64, "lower_mark_eV": -6.1, "upper_mark_eV": -0.2}, "Ge 4s": {"electrons_per_atom": 1.5, "centre_eV": -8.78, "lower_mark_eV": -10.9, "upper_mark_eV": -5.2}, "Ge 4p": {"electrons_per_atom": 2.9, "centre_eV": -3.1, "lower_mark_eV": -6.9, "upper_mark_eV": -1.1}, "Sb 5s": {"electrons_per_atom": 1.6, "centre_eV": -10.36, "lower_mark_eV": -13.0, "upper_mark_eV": -5.3}, "Sb 5p": {"electrons_per_atom": 3.5, "centre_eV": -4.14, "lower_mark_eV": -7.5, "upper_mark_eV": -1.1}, "N 2p": {"electrons_per_atom": 4.1, "centre_eV": -5.54, "lower_mark_eV": -6.6, "upper_mark_eV": -4.5}}, "states_at_the_fermi_level_per_eV_per_atom": 0.81, "mean_states_per_eV_per_atom_in_ranges_from_the_fermi_level": {"−1.5 to 0 eV": 0.45, "−0.3 to 0 eV": 0.73, "0 to 0.3 eV": 0.57, "0 to 1.5 eV": 0.67}, "shares_at_the_fermi_level_percent": {"Ti 3d": 81, "Sb 5p": 8, "Ge 4p": 5, "N 2p": 2, "the rest": 3}, "states_at_the_fermi_level_per_eV_per_atom_of_its_element": {"Ti 3d": 1.31, "Ge 4s": 0.023, "Ge 4p": 0.29, "Sb 5s": 0.02, "Sb 5p": 0.54, "N 2p": 0.072}}, "structure": {"cell": {"a": 3.164, "c": 12.64}, "sites": [["Ti", "2g", 0, 0, 0.3266], ["Ti", "2h", "1/3", "2/3", 0.1598], ["Ge", "1a", 0, 0, 0], ["Sb", "1d", "1/3", "2/3", 0.5], ["N", "2i", "2/3", "1/3", 0.2438]], "relaxed_in": "r²SCAN", "starting_structure": "a calculated one from the Open Quantum Materials Database"}, "ground_state": {"method": "r²SCAN", "program": "our DFT code", "energy_above_hull_meV_per_atom": 114, "magnetic_order": "none"}, "notes_on_the_results": {"notes": ["Within 1.5 eV of the Fermi level the density of states, per eV and atom and averaged over about 0.1 eV, is highest (0.99) at the upper end of that range. Within 1.5 eV of the Fermi level it is lowest (0.29) at −1.35 eV."]}, "run_times": {"this_property": ["Our DFT code, r²SCAN single point with density of states (8 atoms, 507 k-points, 3,456-point k-mesh for the density of states): 53 s on 4 vCPUs (AMD EPYC)."]}}